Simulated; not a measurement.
{"formula": "Sr3PbF8", "space_group": "I4/mmm", "property": "spin–orbit splittings at the band edges", "method": {"name": "r²SCAN with spin–orbit coupling", "program": "dft", "known_error": "In our tests on 11 semiconductors with no atom heavier than tellurium, r²SCAN's split-off energies were typically 5% under the measured ones (in Carrier and Wei, arXiv:cond-mat/0403409), while its gaps are usually too narrow, and its spin splittings have had only one test against measurement (Sakano et al., arXiv:1205.3005)."}, "notes": ["The bands, and so the gap, were made self-consistent with spin–orbit coupling, with no atom moved.", "The crystal has an inversion, which with time reversal keeps every level twofold, so no band's spins are split.", "Coordinates of k are in the reciprocal axes of the conventional cell.", "The remaining notes are on the crystal's structure and ground state.", "Without spin–orbit coupling, the gap in r²SCAN of a halide of Tl or Pb is typically about 10% too narrow.", "With spin–orbit coupling a gap in r²SCAN is usually too narrow, so it needn't be nearer the real one than the gap without."], "structure": {"cell": {"a": 5.824, "c": 11.646}, "sites": [["Sr", "2a", 0, 0, 0], ["Sr", "4d", 0, 0.5, 0.25], ["Pb", "2b", 0, 0, 0.5], ["F", "16m", 0.247, 0.247, 0.1264]], "relaxed_in": "r²SCAN", "starting_structure": "a calculated one, made by putting other elements into a structure from the Materials Project or the Crystallography Open Database and relaxing it with the learned potential PET-OMat"}, "values": {"r²SCAN_gap_without_the_coupling_eV": 5.81, "r²SCAN_gap_with_the_coupling_eV": 5.22, "valence_top_at": "zone-boundary point k = (0.5, 0.5, 0.5)", "conduction_bottom_at": "zone-boundary point k = (0, 0, 1)", "valence_spin_splitting_meV": 0, "valence_spin_splitting_coefficient_α_eV_Å": 0, "conduction_spin_splitting_meV": 0, "conduction_spin_splitting_coefficient_α_eV_Å": 0}, "ground_state": {"method": "r²SCAN", "program": "dft", "energy_above_hull_meV_per_atom": 0, "magnetic_order": "none"}, "notes_on_the_results": {"notes": ["Without the coupling, the conduction edge at the zone-boundary point k = (0, 0, 1) has three levels within 1.30 eV. With it, the second pair of levels there lies 1.43 eV higher than the first, and the third 2.03 eV higher. The closest fit to one threefold level has a split-off energy of 1.25 eV. That doesn't count as a value, since levels so far apart may be unrelated, and fit by chance.", "Without the coupling, the valence edge isn't a threefold level that lies clear of the other bands, so it gets no split-off energy."]}, "run_times": {"this_property": ["r²SCAN+SOC single point with band energies (12 atoms, 75 k-points, with a search for the band edges over many further k-points): 12 s on 16 vCPUs (AMD EPYC)."]}}